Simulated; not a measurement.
{"formula": "CdTiO3", "space_group": "Pnma", "property": "Bader charges", "method": {"name": "r²SCAN, with Bader's analysis of the density", "program": "our DFT code", "known_error": "In our tests on over 100 crystals, our DFT code's and VASP's mean charges of an element differed by 0.01 e in the median, and by about 0.3 e at most, in perchlorates, where our DFT code's match a calculation with all the electrons."}, "notes": ["A Bader charge is not an oxidation state: in a salt it's usually smaller, and in an alloy it also counts how the atoms share the space.", "Our own script averages the atoms' charges, and gives any maximum of the density on a bond between two like atoms of a non-metal or metalloid to those atoms.", "The remaining notes are on the crystal's structure and ground state.", "A real form can lie above another if it is made at high pressure or temperature. DFT can also misrank two forms, as r²SCAN puts rutile above anatase, and hcp Co above bcc.", "The gap in r²SCAN is typically 20 to 30% too narrow, by our tests."], "caution": "The crystal's structure or ground state is in some doubt; see the notes after the results.", "structure": {"cell": {"a": 5.426, "b": 7.623, "c": 5.307}, "sites": [["Cd", "4c", 0.0405, 0.25, 0.4908], ["Ti", "4a", 0, 0, 0], ["O", "4c", 0.4713, 0.25, 0.5912], ["O", "8d", 0.2035, 0.5477, 0.7009]], "relaxed_in": "r²SCAN", "starting_structure": "a calculated one from the Materials Project"}, "values": {"mean_charges_e": {"Cd": 1.36, "Ti": 2.36, "O": -1.24}, "mean_basin_volumes_Å3": {"Cd": 13.3, "Ti": 6.8, "O": 11.6}}, "ground_state": {"method": "r²SCAN", "program": "our DFT code", "energy_above_hull_meV_per_atom": 27, "magnetic_order": "none"}, "notes_on_the_results": {"notes": ["The remaining notes are on the crystal's structure and ground state.", "The crystal lies 27 meV per atom above another structure of this formula, one from the Materials Project in space group R-3."]}, "run_times": {"this_property": ["Our DFT code, r²SCAN single point with Bader charges (20 atoms, 200 k-points): 35 s on 4 vCPUs (AMD EPYC)."]}}